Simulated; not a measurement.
{"formula": "KC3O5N4H", "space_group": "P-1", "property": "lattice thermal conductivity", "of": {"temperature_K": 600}, "method": {"name": "the phonons' Boltzmann equation with three-phonon, four-phonon and isotope scattering, and wave-like tunnelling between branches, on forces from r²SCAN", "program": "The DFT code, phono3py 4.13 and FourPhonon 1.3, with our own scripts for the force constants", "known_error": "In our tests near 300 K, some in PBEsol, crystals that were too anharmonic for this method or had imaginary modes came out at 0.3 to 4 times the measured value."}, "notes": ["An element's sites are numbered in the order in which the structure lists them.", "Wavevectors q are in the reciprocal axes of the conventional cell.", "The remaining notes are on the crystal's structure and ground state.", "The gap in r²SCAN is typically 20 to 30% too narrow, by our tests."], "caution": "Some of these results are doubtful; see the notes after them.", "structure": {"cell": {"a": 6.815, "b": 7.218, "c": 7.836, "alpha": 85.09, "beta": 82.54, "gamma": 65.01}, "sites": [["K", "2i", 0.1909, 0.1642, 0.4354], ["C", "2i", 0.2376, 0.1319, 0.902], ["C", "2i", 0.3903, 0.3282, 0.8403], ["C", "2i", 0.4876, 0.4552, 0.7418], ["O", "2i", 0.1611, 0.7176, 0.7737], ["O", "2i", 0.1991, 0.5404, 0.4042], ["O", "2i", 0.1983, 0.8244, 0.2863], ["O", "2i", 0.2804, 0.1776, 0.0501], ["O", "2i", 0.4222, 0.7771, 0.6247], ["N", "2i", 0.301, 0.2183, 0.7681], ["N", "2i", 0.2961, 0.6356, 0.3193], ["N", "2i", 0.3556, 0.6583, 0.7106], ["N", "2i", 0.3835, 0.3098, 0.0079], ["H", "2i", 0.1588, 0.0292, 0.9064]], "relaxed_in": "r²SCAN", "starting_structure": "a measured one from the Crystallography Open Database"}, "values": {"conductivity_W_per_m_K": null}, "ground_state": {"method": "r²SCAN", "program": "dft", "energy_above_hull_meV_per_atom": 711, "magnetic_order": "none"}, "notes_on_the_results": {"notes": ["The conductivity isn't settled, since the calculation gives its phonons a mean width of 48.5% of their frequencies, counting none as over 100%, which is too wide for the method, whose limit is 8%. That width may be the method's error, since the crystal has stiff bonds, with phonons up to 3248 cm⁻¹, and where such bonds swing, as in a molecular ion, this method can overstate four-phonon scattering. Without four-phonon scattering, whose calculated rates are unsure once they are so high, the mean width would be 6.2%. The fitted force constants give no imaginary phonon.", "The solution itself came to 1.77 W/(m K), as a mean over directions. That and the figures below may be far off, and count as no values. In our tests, crystals that were too anharmonic mostly came out at 0.4 to 0.9 times their measured conductivities, but CuI at 4 times. The force constants were fitted to the forces in 142 randomly displaced supercells, with Born charges found by perturbation theory with r²SCAN.", "By direction, the solution came to 1.94 W/(m K) along a, 2.24 along b and 1.74 along c, and its principal values are 0.92, 1.65 and 2.74. The lowest lies 27° from the normal to b and c.", "The heat capacity is 2.53 MJ/(m³ K). In displacements as large as classical thermal motion's, the cubic forces are 16% of the harmonic ones. The strongest bonds set that figure, which says little of a loosely held atom. Over all the modes, most of which carry little heat, the phonons' widths are on average 48.5% of their frequencies, and would be 6.2% without four-phonon scattering. Four-phonon collisions make 66% of the scattering of those that carry the heat.", "Half of the heat is carried by phonons below 29 cm⁻¹, and nine tenths below 138, in a spectrum that reaches 3248 and whose widest gap runs from 1570 to 3245. Half is carried by free paths of over 1.1 nm, in modes that hold 0.23% of the heat capacity. Half is carried by phonons that are faster than 2.0 km/s, and half by those that live longer than 0.52 ps. These medians follow whichever modes still carry the heat, so more scattering can raise them. Those figures are of the mean over directions. In the worst one, half of the heat is carried by modes that hold 0.13% of the heat capacity, and the carriers' velocities have a median component that way of 1.5 km/s, and their lifetimes a median of 0.65 ps. In the best, those are 0.15%, 1.5 km/s and 0.47 ps.", "By frequency, in steps of 200 cm⁻¹ from zero, the shares of the heat are 92, 0, 2, 0, 0, 0 and 5%, with 1% above 1400. By branch, counted from the lowest at each wavevector, the first 6 carry 26, 43, 13, 2, 1 and 1%, and the other 78 together 15%.", "These are the 8 modes with the largest shares of the heat on this mesh of 175 wavevectors, each with its number of equivalent wavevectors, its frequency, speed and lifetime, and their joint share: branch 2 at q = (0, 0, 1/5), ×2, 19 cm⁻¹, 2.8 km/s, 1.4 ps, 8.0%; branch 2 at q = (1/7, 0, 0), ×2, 17 cm⁻¹, 2.0 km/s, 2.8 ps, 6.7%; branch 1 at q = (1/7, 0, 0), ×2, 13 cm⁻¹, 2.0 km/s, 2.8 ps, 6.7%; branch 2 at q = (0, 1/5, 0), ×2, 23 cm⁻¹, 2.2 km/s, 1.9 ps, 6.6%; branch 2 at q = (1/7, 0, −1/5), ×2, 26 cm⁻¹, 2.5 km/s, 1.3 ps, 4.6%; branch 3 at q = (0, 0, 1/5), ×2, 29 cm⁻¹, 3.3 km/s, 0.52 ps, 4.2%; branch 1 at q = (1/7, 1/5, 0), ×2, 20 cm⁻¹, 2.3 km/s, 0.99 ps, 3.9%; branch 2 at q = (1/7, 0, 1/5), ×2, 26 cm⁻¹, 2.4 km/s, 0.66 ps, 2.5%. The modes nearest Γ also stand for the longer waves that the mesh misses, so their shares, and those of the lowest frequencies, depend on the mesh. The four-phonon rates are sampled at random, so the lifetime and share of a mode that is scattered mostly that way can be far off.", "It would be 10% higher without four-phonon scattering, the same with one isotope of each element, and the same by relaxation times. Tunnelling between modes gives 98% of it, or 1.7 W/(m K), which is left out of the shares of the heat above. In grains of 100 nm, whose walls scatter every phonon, it is 1.77 W/(m K), or 100% as much. That includes 1.7 W/(m K) of tunnelling, which was calculated again with the walls' scattering added to the modes' widths. Of the heat in those grains, tunnelling aside, half is carried below 29 cm⁻¹ and nine tenths below 141, and the lowest three branches carry 81%. With tunnelling, the conductivity within such a grain is 1.93 W/(m K) along a, 2.24 along b and 1.74 along c. Tunnelling isn't calculated again for the mean values without four-phonon scattering and with one isotope of each element, but is held at 1.7 W/(m K).", "By the fitted force constants, the lowest optical mode at Γ is 50 cm⁻¹, with 35% of its kinetic energy on O, 34% on N (22% on N1) and 20% on C (12% on C1); and the lowest mode of the waves that double the cell, at q = (0, 0, 1/2), is 29 cm⁻¹, with 41% of its kinetic energy on O (13% on O5 and 13% on O2), 29% on K and 22% on N. Under 40 cm⁻¹ the fit can be off by tens of cm⁻¹, and can hide a weak instability. A mode can be low because its atoms are heavy, so these shares needn't show which atom is held most loosely.", "At 600 K its phonons are strongly damped. Heat then also shifts their frequencies, which is left out, and can change the value by a third or more. The widths and the four-phonon share may be too high, and the conductivity too low, since the crystal has stiff bonds, with phonons up to 3248 cm⁻¹, and where such bonds swing, as in a molecular ion, this method can overstate four-phonon scattering. Hydrogen's zero-point motion is large, and its effect on the force constants is left out. In our test, r²SCAN gave LiH 1.5 times its measured conductivity, and NaH 3 times a pressed pellet's.", "A separate calculation of its harmonic spectrum, by frozen waves, found no imaginary mode at its own wavevectors."]}, "run_times": {"this_property": ["Drawing of randomly displaced supercells: 6 s on 4 vCPUs (AMD EPYC).", "r²SCAN single point, 140 runs: from 5 s (84 atoms, 4 k-points) to 24 s (112 atoms, 4 k-points) on 16 vCPUs, summing to 25 min.", "r²SCAN single point, 6 runs (84 atoms, 2 k-points): 14 to 17 s each on 4 vCPUs (AMD EPYC), summing to 93 s.", "r²SCAN DFPT permittivity and Born charges with their ground state (28 atoms, 48 k-points, further k-points of its own for the field's response): 19 s on 16 vCPUs (Intel Xeon).", "phono3py and FourPhonon, phonon Boltzmann transport with three-phonon scattering and randomly sampled four-phonon processes, after a fit of force constants to given forces (28 atoms, 175 three-phonon q-points): 21 min on 32 vCPUs (AMD EPYC).", "Together these used 18 vCPU-hours."]}}